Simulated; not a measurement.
{"formula": "Au2AgIn", "space_group": "Pmmn", "property": "optical response and colour of a metal", "method": {"name": "r²SCAN", "program": "dft", "known_error": "In our tests on 21 metals, its reflectance near 633 nm missed the measured one by 4 percentage points in the median, but by 19 to 28 in copper, TiN and AuAl₂, and in an earlier test by 38 in VN."}, "notes": ["The spectrum is that of independent particles, without local fields or spin–orbit coupling. The free electrons' damping isn't calculated, but taken as 0.1 eV. The transitions between bands are smeared by 0.1 eV, and their lifetimes, which would smooth peaks and dips, are left out.", "A reflectance is a flat surface's at normal incidence, and the colour is that of its mirror reflection in daylight. They and ε are means over polarisations. The film is free-standing and has that mean ε, and the sunlight is AM1.5G. The sphere is far smaller than the wavelength, and a value for a range is a mean over photon energy.", "r²SCAN puts the filled d bands of Au and Ag too high, so any transitions from them begin too low, in a true metal by some tenths of an eV.", "The lowest plasmon is taken as the first energy at which ε₁ rises through zero with an ε₂ under 2, or under 5 if that zero is sharp."], "structure": {"origin_choice": 2, "cell": {"a": 4.771, "b": 6.235, "c": 4.944}, "sites": [["Au", "4e", 0.25, 0.0016, 0.1851], ["Ag", "2a", 0.25, 0.25, 0.6856], ["In", "2b", 0.25, 0.75, 0.6899]], "relaxed_in": "r²SCAN", "starting_structure": "a calculated one from the Alexandria database"}, "values": {"unscreened_plasma_energy_of_free_electrons_eV": 8.08, "least_unscreened_plasma_energy_over_polarisations_eV": 7.8, "polarisation_of_plasmon_and_onset": "none, as they are those of the mean ε", "lowest_plasmon_eV": null, "interband_onset_eV": null, "reflectance_percent": {"450 nm": 70, "550 nm": 69, "633 nm": 71, "650 nm": 73}, "permittivity_at_633_nm": {"ε1": -13, "ε2": 12}, "interband_ε2": {"0.5 eV": 74, "0.75 eV": 28, "1 eV": 18, "1.25 eV": 15, "1.5 eV": 12, "2 eV": 12, "3 eV": 6.1, "5 eV": 3.8}, "plasmonic_quality_−ε1/ε2_at_633_nm": 1.1, "colour_CIELAB": {"L*": 87, "a*": 1, "b*": 0, "C*": 1}, "sunlight_absorbed_by_an_opaque_piece_percent": 21, "daylight_through_a_10_nm_film_percent": 28, "width_of_hyperbolic_range_eV": 0.0, "absorption_of_a_small_sphere_in_water_um2_per_um3": {"400 to 700 nm": 19, "700 to 1350 nm": 2.3}, "mean_interband_ε2_from_800_to_2500_nm": 24}, "ground_state": {"method": "r²SCAN", "program": "dft", "energy_above_hull_meV_per_atom": 20, "magnetic_order": "none"}, "notes_on_the_results": {"notes": ["The free electrons' plasma energy is 8.08 eV (8.6 along a, 7.8 along b and 7.8 along c). The mean ε₁ first rises through zero at 6.02 eV, but with an ε₂ of 3.7 that is too damped to count as a plasmon. With such a loss a zero counts only if its width is under a fifth of its energy, and this one's width is more than that energy. The mean ε has no plasmon up to 22 eV.", "The mean ε₂ of the transitions between bands is already over 1 at 0.3 eV, the lowest energy that is looked at, so no onset is given.", "At 633 nm, by axis, ε is −13 + 12i along a, −8.3 + 13i along b and −18 + 11i along c. Depending on the polarisation, it reflects 72% along a, 63% along b and 79% along c, a contrast of 17 points by the unrounded values.", "Between 0.5 and 5 eV, a small sphere of it in water absorbs with its most prominent peak at 4.84 eV, where its cross-section for each volume is 107 μm² per μm³ and ε is −1.9 + 3.9i for the polarisation that absorbs most. The sphere's plasmon needs ε₁ near −3.5 and a small ε₂.", "From 6.14 eV to 8 eV, the highest that is looked at, ε₁ is negative for one polarisation and positive for another, and that is the widest of several such stretches. But to count as hyperbolic it has to be larger in size than ε₂ in both, and no such range is 0.05 eV wide. Within that stretch it comes nearest at 7.44 eV, where ε is −0.13 + 3.2i along a, 0.13 + 3.4i along b and −0.16 + 3.5i along c."]}, "run_times": {"this_property": ["r²SCAN single point with independent-particle optics (8 atoms, 420 k-points, 210-point k-mesh for the optics, 116 bands, k·p interpolation between the k-points): 74 s on 4 vCPUs (AMD EPYC)."]}}